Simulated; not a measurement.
{"formula": "Ca2(C2O4)Cl2·2H2O", "space_group": "C2/m", "property": "point defect", "of": {"defect": "F on O's site", "site": ["O", "4h", 0, 0.1895, 0.5]}, "method": {"name": "HSE06 supercell at one k-point, with the atoms held where r²SCAN left them after a search in PBEsol, and corrected for its size", "program": "VASP 6.6.1, with our DFT code for the band gap and the permittivities, and pydefect 0.10.1 for the correction"}, "notes": ["Charges from +1 to −1 were calculated, in a supercell of 64 atoms whose images lie 9.8 Å apart. There, at one mean-value k-point, away from Γ, VASP relaxed twelve defect structures with PBEsol, and then, with r²SCAN, the best at each charge that the defect held. A relaxation stops, often at its first step in the second functional, once it is predicted to gain under 4 meV more in the first or 8 meV in the second, and that gain is counted. One that runs out of steps may have up to 50 meV left. The size correction (after Kumagai and Oba) uses a static permittivity of 5.9 to 6.7 by axis. Of two sites it is on the one that is lowest at a charge of +1, by 0.20 eV in PBEsol. Its other charges were started only there, and on another site its levels may differ.", "Only the nearest neighbours are listed, so longer bonds may be left out.", "The remaining notes are on the crystal's structure and ground state.", "The gap in r²SCAN is typically 20 to 30% too narrow, by our tests."], "caution": "Some of these results are doubtful; see the notes after them.", "values": {"host_band_gap_eV": 5.26, "stable_charges": [1, -1], "transition_levels": [{"charges": "+1/-1", "above_valence_band_eV": 3.24, "below_conduction_band_eV": 2.02}]}, "structure": {"cell": {"a": 9.779, "b": 7.346, "c": 6.931, "beta": 130.84}, "sites": [["Ca", "4i", 0.1364, 0, 0.8866], ["H", "8j", 0.0903, 0.2722, 0.5282], ["C", "4g", 0, 0.3942, 0], ["O", "4h", 0, 0.1895, 0.5], ["O", "8j", 0.1108, 0.3178, 0.9916], ["Cl", "4i", 0.2362, 0, 0.3784]], "relaxed_in": "r²SCAN", "starting_structure": "a measured one from the Crystallography Open Database"}, "ground_state": {"method": "r²SCAN", "program": "our DFT code", "energy_above_hull_meV_per_atom": 2, "magnetic_order": "none"}, "notes_on_the_results": {"notes": ["VASP then ran HSE06 on three of the defect's structures and on the perfect cell, with the atoms held. Those are the states that were stable in r²SCAN or might become so, and the hybrid hasn't tested any other charge. The valence-band top is the perfect cell's highest level, moved by r²SCAN's step from its k-point to the true top, and the gap of 5.3 eV is HSE06's by our DFT code.", "As the Fermi level rises through the gap, the defect's charge goes from +1 to −1. (+1/−1) lies 3.24 eV above the valence-band top and 2.02 eV below the conduction-band bottom. It takes more than one electron at once (negative U), and there the charge 0 lies 1.35 eV higher.", "Counting from the valence-band top, the study from r²SCAN's energies, in the same gap, has (+1/−1) at 3.14 eV.", "At a charge of +1, it has 2 H at 1.17 to 1.34 Å, where O had 2 H at 0.98 Å, and lies 0.3 Å off the site. At a charge of −1, it has 1 H at 2.05 Å and 2 Ca at 2.16 to 2.18 Å, where O had 2 H at 0.98 Å (of which 1 H is now 2.63 Å away), and lies 0.3 Å off the site, and one H atom has moved 1.9 Å away from the defect's site.", "HSE06 often makes so wide a gap too narrow, by a few tenths of an eV or, in the widest, by over 2 eV, so levels may lie further from one edge or both than is given, and one just inside the true gap may be missed."], "on_the_method": {"known_error": "Twenty donors' levels were 0.13 eV from measured ones on average, but the eight deeper than 0.1 eV were 0.3 off and the worst 1.2."}}, "run_times": {"this_property": ["Our DFT code, r²SCAN single point (16 atoms, 45 k-points): 8 s on 4 vCPUs (AMD EPYC).", "Our DFT code, HSE06 single point with band energies (16 atoms, 3×3×3 k-mesh, bands at 5 k-points): 40 s on 16 vCPUs (AMD EPYC).", "Our DFT code, r²SCAN single point with band energies (16 atoms, 100 k-points, bands at 4 k-points): 12 s on 4 vCPUs (AMD EPYC).", "Our DFT code, r²SCAN DFPT Γ-point phonons, permittivity and Born charges with their ground state (16 atoms, 45 k-points, further k-points of its own for the field's response): 18 s on 16 vCPUs (AMD EPYC).", "pydefect, finite-size charge corrections, 13 runs: 2 to 3 s each on 4 vCPUs, summing to 27 s.", "Its runs, timed or not, include those on the perfect crystal, and the semilocal search for the defect's structures."]}}